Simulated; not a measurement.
{"formula": "Bi6WO12", "space_group": "R-3", "property": "refractive index and optical absorption", "method": {"name": "r²SCAN by independent particles, moved to HSE06's gap, without excitons, local fields, phonons or spin–orbit coupling", "program": "dft", "known_error": "In our tests on 54 crystals with direct gaps over 1.2 eV, it missed the refractive index measured below the gap by 3% on average, while Abbe numbers were about a quarter too high, and absorption near the edge was often only half the measured."}, "notes": ["The onsets share the error of HSE06's gap. In our tests on 25 oxides of early transition metals to which it gave 2 to 4 eV, HSE06 missed the measured gap, mostly an edge of absorption, by 0.4 eV on average, and was usually too wide.", "Coordinates of k are in the reciprocal axes of the conventional cell.", "The remaining notes are on the crystal's structure and ground state.", "With spin–orbit coupling a gap in r²SCAN is usually too narrow, so it needn't be nearer the real one than the gap without."], "caution": "Some of these results are doubtful; see the notes after them.", "values": {"refractive_index_at_long_wavelengths": 2.4, "electronic_permittivity": 5.78, "refractive_index_at_589_nm": 2.52, "refractive_index_at_589_nm_by_polarisation": {"across c": 2.54, "along c": 2.5}, "birefringence_at_long_wavelengths": 0.025, "birefringence_at_589_nm": 0.043, "abbe_number": 15, "onset_of_direct_absorption_at_1_per_μm_eV": 3.72, "onset_above_band_gap_eV": 0.31, "onset_of_direct_absorption_at_10_per_μm_eV": 3.91, "direct_absorption_at_589_nm_per_μm": 0, "efficiency_of_an_ideal_solar_cell_0.5_μm_thick_by_direct_absorption_percent": 0.5}, "structure": {"cell": {"a": 10.446, "c": 9.353}, "sites": [["Bi", "18f", 0.0466, 0.2374, 0.6599], ["W", "3a", 0, 0, 0], ["O", "18f", 0.041, 0.1686, 0.8835], ["O", "18f", 0.0394, 0.1994, 0.3861]], "relaxed_in": "r²SCAN", "starting_structure": "a calculated one from the Alexandria database"}, "ground_state": {"method": "r²SCAN", "program": "dft", "energy_above_hull_meV_per_atom": 13, "magnetic_order": "none"}, "notes_on_the_results": {"notes": ["Every transition is moved up by 0.71 eV, which makes the least direct gap 3.67 eV, as in HSE06. The band gap in HSE06 is 3.42 eV, and without phonons nothing is absorbed between the two.", "The transition across r²SCAN's least direct gap, at the zone-boundary point k = (0.5, 0.5, 0), is weak: its Kane energy 2|p|²/m is 0.12 eV, as a mean over polarisations (0.10 across c and 0.14 along c). The first transition at that point whose mean Kane energy is 1 eV or more lies 0.23 eV higher.", "Up to 11 eV, the mean ε₂, smoothed, has peaks of 9.1 at 5.4 eV and 6.6 at 8.1 eV.", "Local fields would lower the index and the absorption most for light polarised perpendicular to its chains. If p, d or f levels of Bi and W form a band edge, spin–orbit coupling mixes them, which can brighten a weak or forbidden transition, though not one that parity forbids.", "Spin–orbit coupling, which is left out, narrows the least direct gap by 0.49 eV, and may move the onsets by as much. A solar cell's efficiency could be far from this one.", "The remaining notes are on the crystal's structure and ground state.", "Without spin–orbit coupling, a wide gap in r²SCAN of an oxide of Bi is typically within about 10% of the measured edge of absorption."]}, "run_times": {"this_property": ["HSE06 single point with band energies (19 atoms, 54 k-points, bands at 4 k-points): 1.9 min on 16 vCPUs (AMD EPYC).", "r²SCAN single point with independent-particle optics, 2 runs (19 atoms, 4×4×4 k-mesh): 25 s (1 k-point for the optics, 37 empty bands) and 4.2 min (67 empty bands) on 4 vCPUs.", "Together these used 49 vCPU-minutes."]}}